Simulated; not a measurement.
{"formula": "BaCeO3", "space_group": "Imma", "property": "lattice thermal conductivity", "of": {"temperature_K": 300}, "method": {"name": "harmonic phonons by finite displacements in r²SCAN", "program": "Our DFT code for the forces and phonopy 4.13 for the interpolation, with our own scripts for the force constants and sums", "known_error": "In our tests of r²SCAN, 11 of 136 crystals with a measured structure had an imaginary mode, and in 7 crystals whose lowest mode was at 20i to 73i cm⁻¹, VASP's lay within 9 cm⁻¹ of it."}, "notes": ["Wavevectors q are in the reciprocal axes of the conventional cell. After ≡ comes the shortest equivalent one.", "The remaining notes are on the crystal's structure and ground state.", "The gap in r²SCAN is typically 20 to 30% too narrow, by our tests."], "caution": "Some of these results are doubtful; see the notes after them.", "structure": {"cell": {"a": 6.221, "b": 8.777, "c": 6.284}, "sites": [["Ba", "4e", 0, 0.25, 0.4902], ["Ce", "4a", 0, 0, 0], ["O", "4e", 0, 0.25, 0.9162], ["O", "8g", 0.25, 0.0472, 0.25]], "relaxed_in": "r²SCAN", "starting_structure": "a calculated one from the Materials Project"}, "values": {"conductivity_W_per_m_K": null}, "ground_state": {"method": "r²SCAN", "program": "our DFT code", "energy_above_hull_meV_per_atom": 0, "magnetic_order": "none"}, "notes_on_the_results": {"notes": ["No conductivity was calculated, since the Boltzmann equation needs every phonon to be real.", "There are imaginary modes at 1 of the 5 wavevectors that were calculated. The lowest calculated mode is 39i cm⁻¹ at the zone-boundary point q = (0, 0, 1) ≡ (0, 1, 0). It has 53% of its kinetic energy on Ba and 47% on O. O moves furthest. So the crystal would distort at 0 K, unless zero-point motion prevents it. Heat can make such a structure stable, which harmonic phonons can't show."]}, "run_times": {"this_property": ["Our DFT code, r²SCAN single point, 13 runs (10 atoms, 128 k-points): 20 to 36 s each on 4 vCPUs (AMD EPYC), summing to 5.8 min.", "Our DFT code, r²SCAN single point, 33 runs (20 atoms, 64 k-points): 13 to 24 s each on 16 vCPUs (AMD EPYC), summing to 8.4 min.", "Our DFT code, r²SCAN DFPT permittivity and Born charges with their ground state (10 atoms, 108 k-points, 288-point k-mesh for the field's response in a reduced basis, 768-point k-mesh for the sum of the electric susceptibility): 3.1 min on 16 vCPUs (AMD EPYC).", "phonopy, phonon spectrum and thermal properties from given force constants (10 atoms): 4 s on 4 vCPUs (AMD EPYC).", "phonopy, phonon density of states from given force constants (10 atoms): 3 s on 4 vCPUs (AMD EPYC).", "Together these used 3.5 vCPU-hours."]}}